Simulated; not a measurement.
{"material": "amorphous In₃₃Sn₂₈Al₂₄Mg₁₅ oxide", "family": "amorphous oxide semiconductors", "design": {"base": "In", "second": "Sn", "second_percent": 28, "third": "Al", "third_percent": 24, "fourth": "Mg", "fourth_percent": 15}, "nominal_atomic_percent": {"Al": 9.36, "In": 12.87, "Mg": 5.85, "O": 61.01, "Sn": 10.92}, "method": "One cell of this glass, which learned potentials quenched from the melt and DFT then relaxed. One cell's values scatter about the glass's. Springs kept the hot anions from pairing. So fast a quench leaves more disorder than a real glass has, and the composition may really crystallise or unmix. VASP then calculated the cells in r²SCAN+rVV10 at one k-point, without spin. A cell counts as relaxed if no force is over 0.15 eV/Å. A learned potential proposes how the ions follow a strain or a field, and directions in which it slides are pinned. That can leave one cell's modulus a fifth too high. The moduli are Voigt's averages, an upper bound. Neighbours are counted within 1.32 times the cation's usual distance to its three nearest anions, and their means are over the cations. The mean bond length averages each kind of bond's median. The formation energy is from the elements' crystals and molecules, whose runs had their own cutoff and k-meshes, with no correction. The electrons' responses are plain r²SCAN's. The spectrum is of independent electrons on a finer mesh, with the empty bands raised by HSE06's shift. Tauc's line is fitted where α is 30,000 to 200,000 per cm, and no gap is given where it ends well below the cells' lowest transitions. The index is at 633 nm, from ε∞ in a finite field, with that spectrum's dispersion.", "check_against_measurements": {"summary": "Against measurements on dense films and bulk glasses of oxides and oxynitrides, this method's mean error, and its root-mean-square error in a change, were: density 1% low and 5% (45 cases); Young's modulus 18% low and 21% (29 cases); index 1% high and 3% (34 cases); dielectric constant κ 3% low and 37% (76 cases); Tauc gap 13% low and 23% (31 cases, and 1 with no value). Over amorphous materials of all sorts, they were 1% high and 2% for 50 bond lengths, and 1% high and 13% for 53 coordination numbers. No formation energy or thermal conductivity was compared.", "properties": {"density": {"bar": "met", "least_change_taken_as_resolved": "12%"}, "Young's modulus": {"bar": "missed, with an error in a change of 21% (23% among films), against a bar of 11% and 64% for predicting no change", "least_change_taken_as_resolved": "26%"}, "refractive index": {"bar": "missed, with an error in a change of 4.1% among films, against a bar of 3.5% and 19% for predicting no change", "least_change_taken_as_resolved": "7%"}, "dielectric constant κ": {"bar": "missed, with an error in a change of 37% (45% among films), against a bar of 15% and 90% for predicting no change", "least_change_taken_as_resolved": "57%"}, "mean bond length": {"bar": "missed, with an error in a change of 2.7% among films, against a bar of 2% and 22% for predicting no change", "least_change_taken_as_resolved": "4%"}, "mean coordination number": {"bar": "missed, with an error in a change of 13% (15% among films), against a bar of 10% and 69% for predicting no change", "least_change_taken_as_resolved": "17%"}}}, "atoms_in_the_cell": {"Al": 10, "In": 12, "Mg": 6, "O": 61, "Sn": 11}, "density_g_per_cm3": 5.538, "youngs_modulus_gpa": 106.59, "mean_coordination": 5.282, "mean_bond_length_angstrom": 2.032, "formation_energy_ev_per_atom": -2.269, "static_dielectric_constant": 13.338, "refractive_index": 1.935, "bulk_modulus_gpa": 110.524, "shear_modulus_gpa": 39.794, "electronic_dielectric_constant": 3.607, "hse06_gap_between_levels_at_gamma_ev": 2.908, "failures": [], "structure_from_the_learned_potential": {"cubic_cell_side_angstrom": 10.703, "positions_angstrom": {"Al": [[9.314, 3.276, 2.238], [9.671, 4.948, 4.957], [10.451, 7.186, 9.922], [5.686, 7.338, 3.716], [3.721, 0.482, 10.021], [5.266, 1.919, 2.573], [1.622, 9.413, 5.351], [4.201, 5.635, 7.837], [2.373, 6.119, 0.781], [7.002, 5.291, 6.223]], "In": [[0.221, 8.081, 2.633], [7.073, 2.903, 0.183], [10.523, 1.937, 10.498], [3.617, 8.98, 7.587], [9.631, 9.742, 7.738], [5.449, 6.24, 10.594], [7.878, 7.696, 1.193], [4.125, 4.241, 4.94], [4.384, 8.891, 1.349], [0.687, 6.635, 6.874], [9.495, 2.758, 7.263], [8.74, 0.28, 2.266]], "Mg": [[5.675, 1.264, 7.736], [6.716, 4.963, 3.194], [2.812, 6.804, 3.878], [0.416, 4.565, 9.9], [10.207, 0.604, 4.929], [2.378, 1.408, 5.171]], "O": [[7.833, 4.085, 7.364], [9.033, 7.19, 2.842], [8.611, 1.341, 6.098], [9.558, 3.452, 9.274], [6.786, 1.068, 2.964], [1.48, 8.153, 4.159], [10.561, 0.364, 9.201], [7.004, 1.369, 9.359], [2.643, 1.46, 0.399], [6.279, 6.613, 2.072], [7.765, 4.008, 1.927], [10.674, 4.421, 6.364], [4.183, 4.875, 9.448], [4.117, 0.657, 3.153], [2.73, 9.929, 9.3], [3.742, 7.098, 0.614], [0.714, 1.935, 6.467], [9.773, 6.671, 5.414], [1.549, 6.31, 2.309], [10.22, 4.387, 3.416], [7.947, 4.205, 4.899], [1.319, 0.136, 4.091], [8.114, 9.023, 6.296], [0.258, 8.469, 8.818], [6.788, 4.77, 9.99], [7.392, 6.528, 7.527], [2.102, 8.07, 6.565], [4.255, 8.494, 3.396], [0.12, 3.608, 1.126], [3.363, 2.754, 6.174], [0.14, 9.917, 6.158], [5.277, 4.958, 6.588], [4.22, 1.823, 9.004], [5.454, 10.007, 8.293], [5.192, 8.548, 6.002], [1.693, 3.289, 9.134], [6.98, 6.532, 4.806], [2.354, 9.582, 1.311], [2.145, 2.452, 3.248], [5.015, 10.643, 0.392], [9.527, 9.677, 3.698], [8.017, 9.766, 0.838], [6.1, 8.249, 0.003], [4.593, 5.947, 3.882], [3.223, 10.33, 5.776], [5.637, 3.209, 3.825], [1.192, 6.246, 10.285], [10.239, 5.954, 8.494], [5.906, 0.963, 5.686], [0.296, 0.419, 1.244], [2.18, 4.926, 4.486], [6.672, 8.927, 3.76], [8.782, 1.939, 0.946], [4.795, 7.253, 8.301], [8.848, 6.556, 10.433], [7.93, 9.117, 8.826], [10.58, 8.378, 0.628], [5.102, 2.751, 1.006], [2.761, 4.409, 1.085], [2.513, 5.396, 7.271], [9.244, 1.936, 3.57]], "Sn": [[6.572, 8.358, 7.463], [8.438, 8.114, 4.565], [3.496, 3.212, 10.332], [0.966, 9.763, 10.353], [6.733, 10.178, 10.057], [5.029, 10.081, 4.641], [2.079, 0.66, 2.298], [7.367, 2.091, 4.659], [8.345, 5.309, 8.878], [1.42, 4.244, 2.738], [1.768, 3.526, 7.079]]}}, "structure_relaxed_by_dft": {"cubic_cell_side_angstrom": 10.691, "positions_angstrom": {"Al": [[9.303, 3.277, 2.241], [9.648, 4.94, 4.953], [10.44, 7.181, 9.897], [5.683, 7.325, 3.711], [3.726, 0.48, 10.014], [5.263, 1.904, 2.56], [1.632, 9.396, 5.349], [4.177, 5.624, 7.814], [2.372, 6.119, 0.778], [6.98, 5.284, 6.21]], "In": [[0.231, 8.086, 2.622], [7.074, 2.907, 0.179], [10.529, 1.94, 10.491], [3.623, 8.975, 7.585], [9.623, 9.745, 7.728], [5.425, 6.268, 10.509], [7.871, 7.68, 1.186], [4.103, 4.217, 4.924], [4.395, 8.886, 1.371], [0.684, 6.649, 6.858], [9.471, 2.743, 7.27], [8.737, 0.281, 2.262]], "Mg": [[5.676, 1.278, 7.728], [6.647, 4.954, 3.16], [2.822, 6.804, 3.874], [0.401, 4.565, 9.891], [10.201, 0.6, 4.932], [2.369, 1.403, 5.187]], "O": [[7.799, 4.065, 7.355], [9.035, 7.182, 2.834], [8.598, 1.325, 6.096], [9.528, 3.455, 9.278], [6.782, 1.057, 2.962], [1.468, 8.131, 4.168], [10.553, 0.366, 9.192], [7.007, 1.372, 9.345], [2.638, 1.453, 0.4], [6.266, 6.628, 2.07], [7.747, 4.004, 1.936], [10.637, 4.397, 6.358], [4.164, 4.862, 9.421], [4.123, 0.63, 3.132], [2.738, 9.912, 9.298], [3.736, 7.104, 0.613], [0.708, 1.914, 6.456], [9.758, 6.662, 5.412], [1.547, 6.31, 2.305], [10.209, 4.373, 3.42], [7.921, 4.201, 4.894], [1.325, 0.135, 4.091], [8.109, 9.017, 6.286], [0.269, 8.462, 8.793], [6.774, 4.778, 9.985], [7.379, 6.516, 7.516], [2.131, 8.05, 6.552], [4.242, 8.468, 3.416], [0.124, 3.608, 1.132], [3.353, 2.749, 6.186], [0.15, 9.893, 6.155], [5.254, 4.958, 6.567], [4.213, 1.823, 8.993], [5.458, 10.004, 8.284], [5.193, 8.536, 6.002], [1.669, 3.27, 9.135], [6.971, 6.536, 4.807], [2.356, 9.56, 1.319], [2.17, 2.458, 3.244], [5.019, 10.638, 0.401], [9.52, 9.672, 3.7], [8.015, 9.755, 0.837], [6.094, 8.253, 10.676], [4.602, 5.915, 3.863], [3.227, 10.321, 5.772], [5.619, 3.189, 3.817], [1.191, 6.24, 10.268], [10.222, 5.951, 8.471], [5.903, 0.97, 5.68], [0.3, 0.417, 1.253], [2.168, 4.929, 4.487], [6.663, 8.925, 3.747], [8.783, 1.941, 0.944], [4.793, 7.23, 8.305], [8.846, 6.543, 10.419], [7.936, 9.11, 8.819], [10.567, 8.369, 0.615], [5.098, 2.747, 0.999], [2.761, 4.409, 1.085], [2.486, 5.387, 7.266], [9.237, 1.937, 3.575]], "Sn": [[6.579, 8.352, 7.457], [8.433, 8.108, 4.554], [3.492, 3.207, 10.324], [0.973, 9.753, 10.341], [6.736, 10.173, 10.045], [5.032, 10.07, 4.639], [2.086, 0.658, 2.3], [7.362, 2.096, 4.651], [8.33, 5.296, 8.863], [1.418, 4.246, 2.738], [1.746, 3.515, 7.08]]}}, "run_times": ["melt and quench on the learned potential PET-MAD-S 1.6 (with VASP's single points, to correct its pressure), 6 runs (97 to 100 atoms): 2,733 to 4,899 s each on 16 vCPUs (AMD EPYC).", "r²SCAN+rVV10 relaxation in VASP, 6 runs (97 to 100 atoms): 443 to 1,827 s each on 16 vCPUs (AMD EPYC).", "r²SCAN response to a field in VASP, 4 runs (100 atoms): 862 to 2,056 s each on 16 vCPUs (AMD EPYC, Intel Xeon).", "r²SCAN+rVV10 force constants in VASP, 4 runs (100 atoms): 794 to 1,162 s each on 16 vCPUs (AMD EPYC).", "r²SCAN+rVV10 elastic constants in VASP, 6 runs (97 to 100 atoms): 1,024 to 2,089 s each on 16 vCPUs (AMD EPYC, Intel Xeon).", "HSE06 levels in VASP, 4 runs (100 atoms): 214 to 396 s each on 16 vCPUs (AMD EPYC).", "r²SCAN optical spectrum in VASP, 4 runs (100 atoms): 1,398 to 2,191 s each on 16 vCPUs (AMD EPYC)."]}